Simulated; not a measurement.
{"material": "amorphous SiO₂/largely crystalline HfO₂ with an oxide layer of 75% Ba and 25% Yb", "family": "dipole layers between amorphous silica and largely crystalline hafnia", "design": {"dopant": "Yb", "codopant": "Ba", "share": 75}, "added_cations_1e14_per_cm2": {"Ba": 5.44, "Yb": 1.81}, "method": "Learned potentials made this structure. NEP89 quenched the two films, and PET-MAD relaxed them, and then, with every mass set to 25 u, melted the middle of the stack at 5000 K, held it at 3200 K for 4.5 ps, cooled it to 1400 K in 9 ps and then to 100 K, and relaxed it. r²SCAN in VASP at 420 eV (PAW, Γ point, dipole correction) then relaxed it for up to 12 steps, towards 0.12 eV/Å. Atoms tagged 0 stayed where the potentials put them, and those tagged 2 moved as one body. A threshold shift is the vacuum step of a blank, which is the same stack with a layer of HfO₂, less this stack's. The learned potential is poor for open 4f shells, so it melted Lu in place of Yb, and only the DFT relaxation tells the two apart. There Yb is trivalent, with its 4f electrons held in the core, so their levels are left out of the gap. Our DFT code has no PAW file of Eu, Gd or Yb with 4f in the core, so VASP calculated these cells. The undoped ones are our DFT code's.", "check_against_measurements": "This method missed its check: for six elements, differences between mean shifts were 0.32 V off, where 0.25 was allowed and predicting no change gives 0.44. That supports a large change's direction, and not its size. The other quantities are unchecked. No measured shift was compared for Ba. No measured shift was compared for Yb.", "limits": "There is no silicon channel, gate metal or fixed charge, and the layer was put at the interface by hand. The potentials have no explicit long-range electrostatics. PET-MAD's energies favour large dipoles more than r²SCAN's do, so it probably exaggerates differences between layers. The slab's free faces can set its gap. The melt's height is fixed by an assumed volume for each oxide, which the added thickness mostly repeats.", "note": "This is one small glass. Its step scatters from glass to glass by 0.6 to 1.2 V, depending on the layer, so only the mean of many is a prediction. A state's shares are of its weight inside VASP's PAW spheres, and another division would give other shares.", "zero_of_the_shifts": "The blank only adds HfO₂ to HfO₂, which should shift nothing, yet its vacuum step lies 0.26 ± 0.05 V from that of the stack with no layer, for an unknown cause. So the zero of these shifts is unsure by about that much, and those from the blank were mostly more negative than the measured ones.", "threshold_shift_of_all_cells_V": {"mean": -1.179, "standard_error": 0.086, "cells": 127, "mean_from_the_stack_with_no_layer": -0.911}, "r2SCAN": {"vacuum_step_hafnia_less_silica_eV": 0.616, "slab_gap_eV": 3.799, "highest_filled_state_shares": {"O": 0.87, "Si": 0.0, "Hf": 0.05, "Ba": 0.0, "Yb": 0.08}, "lowest_empty_state_shares": {"O": 0.56, "Si": 0.41, "Hf": 0.0, "Ba": 0.03, "Yb": 0.0}, "threshold_shift_V": -1.07, "largest_force_left_eV_per_angstrom": 0.099, "dopants": {"Ba": {"effective_coordination_number": 5.74, "oxygen_bond_angstrom": 2.703, "share_of_its_oxygens_on_Si": 0.71, "share_of_its_oxygens_on_Hf": 0.42}, "Yb": {"effective_coordination_number": 5.26, "oxygen_bond_angstrom": 2.164, "share_of_its_oxygens_on_Si": 0.25, "share_of_its_oxygens_on_Hf": 0.92}}, "Si_O_Si_bridges": 43, "oxygens_on_one_Si": 11, "O_O_bonds": 0}, "structure_from_the_learned_potentials": {"cell_angstrom": [10.5, 10.5, 30.0], "elements": "O O Si Si Si O O O Si O O Si O O Si O Si O Si Si O O O O O Si O Si O O O O Si O Si Si O O Si O O O O Si O O O O O O Si O O Si O O O O O O Si O Si O Si Si O O O Si Si O O O O O O O Hf O O Hf O Hf O Hf Hf O Hf O Hf Hf O O Hf O O O Hf O O O O O O Hf O O Hf O O Hf O O Hf O Hf O Hf O Hf Hf Hf O Hf O Hf O O O Hf O O O O O O O O O Hf O O Hf Ba O O Ba O Ba O O Ba O O Yb Ba Ba O Yb O", "tags": "11100011100110011011101000011110000000100010011110101111001111101011100022111121112122111221121122212221122111211111211112212211121212112211111211111111111111111", "positions_angstrom": [[4.082, 2.778, 9.105], [8.556, 1.338, 11.096], [1.094, 6.577, 11.194], [5.177, 0.056, 7.073], [10.236, 8.836, 7.459], [8.065, 0.122, 8.772], [1.129, 3.727, 14.08], [4.969, 6.037, 10.385], [8.506, 1.981, 12.647], [1.141, 4.42, 7.852], [4.697, 5.555, 5.892], [10.391, 4.372, 13.306], [2.194, 8.748, 17.275], [2.021, 5.082, 5.488], [1.091, 3.98, 6.286], [2.622, 7.033, 11.49], [4.192, 1.484, 15.997], [6.965, 6.523, 7.036], [7.806, 0.094, 10.376], [4.652, 4.364, 9.655], [0.947, 6.183, 9.6], [5.476, 10.496, 8.636], [8.498, 7.024, 9.432], [4.266, 1.364, 6.674], [8.49, 2.088, 7.043], [3.159, 6.142, 6.018], [2.283, 10.496, 5.702], [4.928, 10.159, 10.129], [0.55, 5.309, 12.07], [1.796, 2.359, 10.565], [6.287, 7.035, 15.078], [9.384, 10.019, 6.663], [2.674, 8.983, 6.216], [4.204, 9.258, 6.794], [2.622, 1.268, 6.686], [8.585, 3.684, 6.7], [8.774, 4.814, 7.88], [2.877, 6.382, 7.605], [2.897, 1.775, 9.573], [6.706, 0.15, 6.467], [2.934, 7.616, 5.334], [1.292, 8.655, 7.048], [3.658, 0.583, 10.484], [8.154, 0.487, 7.194], [1.854, 2.555, 6.108], [8.386, 9.186, 10.931], [3.039, 4.816, 9.724], [8.66, 0.946, 13.829], [2.909, 5.022, 17.033], [9.471, 7.399, 7.266], [4.178, 4.725, 16.068], [7.084, 4.106, 6.109], [6.238, 5.102, 13.168], [6.659, 4.117, 11.895], [6.279, 0.086, 10.972], [4.137, 5.535, 14.652], [10.009, 3.853, 5.853], [5.543, 4.683, 8.256], [4.559, 8.639, 10.527], [10.471, 7.743, 11.267], [9.417, 8.218, 10.125], [5.403, 5.147, 17.018], [4.265, 7.185, 11.23], [2.164, 1.002, 8.246], [5.425, 6.276, 13.926], [2.068, 5.464, 8.669], [9.744, 3.045, 12.529], [5.268, 3.693, 11.092], [4.431, 3.146, 15.685], [8.352, 6.4, 7.898], [6.032, 5.204, 6.782], [10.206, 9.215, 9.04], [9.4, 3.303, 23.021], [1.894, 10.163, 22.402], [2.407, 10.385, 19.403], [7.533, 6.849, 19.249], [7.644, 3.502, 18.403], [9.902, 8.151, 17.018], [3.336, 8.564, 22.851], [10.215, 5.119, 21.068], [7.449, 6.836, 22.181], [9.078, 8.412, 18.827], [9.978, 8.647, 24.666], [5.867, 3.702, 21.609], [1.924, 1.568, 24.327], [3.105, 1.527, 22.664], [8.722, 1.786, 18.86], [5.043, 5.689, 21.744], [3.662, 5.056, 19.065], [4.154, 3.345, 22.817], [8.711, 1.384, 22.816], [0.599, 10.479, 20.635], [0.116, 8.522, 20.424], [6.835, 4.719, 23.562], [6.054, 10.469, 21.574], [2.285, 3.275, 18.923], [9.79, 6.997, 22.78], [7.237, 7.71, 24.592], [5.962, 6.583, 23.641], [4.88, 8.518, 17.342], [9.905, 10.138, 22.526], [1.529, 3.519, 22.528], [2.005, 8.615, 24.481], [9.831, 1.707, 20.897], [7.469, 8.799, 17.57], [0.651, 6.89, 24.241], [1.748, 6.779, 22.542], [4.569, 1.351, 21.017], [6.122, 7.491, 20.664], [1.932, 1.722, 20.931], [1.917, 4.994, 24.55], [3.44, 1.675, 19.448], [5.201, 9.343, 19.862], [8.994, 8.373, 14.46], [8.618, 5.004, 19.222], [7.037, 0.861, 19.377], [8.744, 5.207, 22.782], [7.567, 9.021, 20.919], [0.876, 3.464, 20.533], [4.812, 3.619, 19.826], [1.056, 6.782, 20.61], [3.048, 5.14, 22.842], [0.536, 3.352, 24.222], [2.338, 6.725, 18.996], [8.407, 8.506, 23.187], [9.92, 1.386, 24.509], [3.392, 8.586, 18.85], [0.435, 5.956, 15.659], [8.066, 5.89, 16.92], [7.404, 10.3, 23.185], [9.146, 6.676, 15.388], [9.941, 5.177, 24.562], [10.11, 3.526, 18.953], [5.421, 8.355, 22.404], [4.953, 6.679, 19.103], [2.939, 8.123, 20.918], [3.966, 6.73, 23.902], [4.332, 10.487, 23.089], [7.666, 4.504, 20.966], [9.803, 10.388, 18.979], [6.298, 7.022, 17.363], [6.906, 1.96, 22.03], [2.426, 5.006, 20.765], [0.712, 10.236, 24.115], [6.886, 9.486, 13.845], [7.064, 2.752, 12.805], [5.61, 0.747, 15.676], [9.971, 3.499, 9.987], [4.203, 1.282, 17.646], [10.46, 10.226, 15.664], [7.844, 4.49, 10.95], [10.182, 6.506, 18.935], [0.886, 3.314, 16.545], [9.132, 5.018, 14.091], [2.798, 1.22, 15.27], [6.018, 10.296, 17.848], [3.037, 2.665, 12.838], [7.355, 3.306, 15.79], [9.132, 1.672, 16.932], [1.172, 6.987, 17.249], [4.904, 7.33, 12.772]]}, "structure_after_r2SCAN": {"cell_angstrom": [10.5, 10.5, 30.0], "elements": "O O Si Si Si O O O Si O O Si O O Si O Si O Si Si O O O O O Si O Si O O O O Si O Si Si O O Si O O O O Si O O O O O O Si O O Si O O O O O O Si O Si O Si Si O O O Si Si O O O O O O O Hf O O Hf O Hf O Hf Hf O Hf O Hf Hf O O Hf O O O Hf O O O O O O Hf O O Hf O O Hf O O Hf O Hf O Hf O Hf Hf Hf O Hf O Hf O O O Hf O O O O O O O O O Hf O O Hf Ba O O Ba O Ba O O Ba O O Yb Ba Ba O Yb O", "tags": "11100011100110011011101000011110000000100010011110101111001111101011100022111121112122111221121122212221122111211111211112212211121212112211111211111111111111111", "positions_angstrom": [[4.08, 2.78, 9.089], [8.591, 1.311, 11.052], [1.131, 6.599, 11.157], [5.177, 0.056, 7.073], [10.236, 8.836, 7.459], [8.065, 0.122, 8.772], [1.306, 3.627, 13.868], [4.949, 6.04, 10.321], [8.581, 2.0, 12.573], [1.141, 4.42, 7.852], [4.697, 5.555, 5.892], [10.542, 4.324, 13.188], [2.513, 8.874, 16.991], [2.021, 5.082, 5.488], [1.091, 3.98, 6.286], [2.656, 7.058, 11.472], [4.512, 1.484, 15.746], [6.965, 6.523, 7.036], [7.808, 0.081, 10.368], [4.652, 4.379, 9.637], [0.979, 6.254, 9.553], [5.476, 10.496, 8.636], [8.493, 7.034, 9.427], [4.266, 1.364, 6.674], [8.49, 2.088, 7.043], [3.159, 6.142, 6.018], [2.283, 10.496, 5.702], [4.933, 10.163, 10.121], [0.61, 5.301, 11.968], [1.809, 2.352, 10.556], [6.49, 7.063, 14.882], [9.384, 10.019, 6.663], [2.674, 8.983, 6.216], [4.204, 9.258, 6.794], [2.622, 1.268, 6.686], [8.585, 3.684, 6.7], [8.774, 4.814, 7.88], [2.877, 6.382, 7.605], [2.904, 1.771, 9.568], [6.706, 0.15, 6.467], [2.934, 7.616, 5.334], [1.292, 8.655, 7.048], [3.679, 0.6, 10.485], [8.154, 0.487, 7.194], [1.854, 2.555, 6.108], [8.381, 9.174, 10.924], [3.026, 4.795, 9.72], [8.744, 0.982, 13.759], [3.173, 5.157, 16.758], [9.471, 7.399, 7.266], [4.446, 4.757, 15.84], [7.084, 4.106, 6.109], [6.52, 5.252, 12.894], [6.789, 4.128, 11.728], [6.281, 0.078, 10.97], [4.398, 5.482, 14.386], [10.009, 3.853, 5.853], [5.543, 4.683, 8.256], [4.53, 8.642, 10.412], [10.498, 7.755, 11.254], [9.425, 8.214, 10.128], [5.672, 5.201, 16.782], [4.286, 7.213, 11.165], [2.164, 1.002, 8.246], [5.645, 6.322, 13.717], [2.068, 5.464, 8.669], [9.813, 3.05, 12.405], [5.341, 3.717, 11.025], [4.634, 3.166, 15.521], [8.352, 6.4, 7.898], [6.032, 5.204, 6.782], [10.206, 9.215, 9.04], [9.759, 3.42, 22.677], [2.253, 10.281, 22.058], [2.741, 10.502, 19.121], [7.919, 6.976, 18.972], [8.003, 3.583, 18.146], [10.239, 8.187, 16.687], [3.696, 8.681, 22.507], [10.58, 5.235, 20.747], [7.806, 6.956, 21.854], [9.451, 8.487, 18.507], [10.338, 8.764, 24.322], [6.238, 3.821, 21.303], [2.284, 1.686, 23.983], [3.465, 1.644, 22.32], [9.096, 1.881, 18.588], [5.403, 5.802, 21.42], [4.017, 5.183, 18.766], [4.513, 3.463, 22.473], [9.071, 1.502, 22.472], [0.964, 10.572, 20.308], [0.492, 8.62, 20.09], [7.195, 4.837, 23.217], [6.398, 10.58, 21.271], [2.635, 3.388, 18.612], [10.15, 7.114, 22.436], [7.597, 7.828, 24.248], [6.321, 6.701, 23.296], [5.223, 8.597, 17.05], [10.264, 10.256, 22.182], [1.889, 3.636, 22.183], [2.365, 8.732, 24.137], [10.204, 1.812, 20.557], [7.814, 8.857, 17.248], [1.01, 7.007, 23.897], [2.107, 6.896, 22.198], [4.92, 1.446, 20.7], [6.494, 7.616, 20.35], [2.292, 1.85, 20.612], [2.276, 5.112, 24.206], [3.787, 1.812, 19.157], [5.577, 9.455, 19.537], [9.184, 8.384, 14.19], [8.963, 5.116, 18.901], [7.411, 0.97, 19.049], [9.104, 5.324, 22.438], [7.93, 9.138, 20.607], [1.231, 3.579, 20.215], [5.129, 3.724, 19.538], [1.412, 6.883, 20.277], [3.408, 5.257, 22.498], [0.896, 3.469, 23.877], [2.717, 6.857, 18.676], [8.766, 8.624, 22.843], [10.28, 1.504, 24.165], [3.723, 8.731, 18.543], [0.805, 6.134, 15.232], [8.383, 5.945, 16.697], [7.764, 10.418, 22.841], [9.464, 6.751, 15.17], [10.3, 5.295, 24.218], [10.45, 3.639, 18.657], [5.781, 8.472, 22.06], [5.345, 6.761, 18.814], [3.313, 8.251, 20.592], [4.326, 6.848, 23.558], [4.692, 10.605, 22.745], [8.021, 4.629, 20.644], [10.146, 10.461, 18.67], [6.612, 7.1, 17.101], [7.265, 2.083, 21.702], [2.776, 5.131, 20.435], [1.072, 10.354, 23.771], [7.026, 9.495, 13.768], [7.155, 2.806, 12.697], [5.983, 0.848, 15.461], [10.037, 3.359, 9.882], [4.478, 1.244, 17.38], [10.702, 10.282, 15.331], [7.924, 4.396, 10.689], [10.56, 6.593, 18.605], [1.181, 3.385, 16.33], [9.331, 4.952, 14.058], [3.2, 1.147, 14.913], [6.387, 10.368, 17.583], [3.295, 2.643, 12.728], [7.63, 3.352, 15.617], [9.516, 1.769, 16.67], [1.567, 7.074, 16.896], [5.018, 7.398, 12.644]]}, "run_times": ["melt and quench of 2 cells with the learned potential PET-MAD, 64 runs (161 atoms): 2,278 to 5,481 s each on 4 vCPUs (AMD EPYC, Intel Xeon).", "r²SCAN relaxation in VASP, 127 runs (161 atoms): 1,347 to 9,140 s each on 16 vCPUs (AMD EPYC, Intel Xeon).", "HSE06 single point in VASP, 4 runs (161 atoms): 1,898 to 2,344 s each on 16 vCPUs (AMD EPYC)."]}